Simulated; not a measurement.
{"formula": "RbBiCoF6", "space_group": "P3", "property": "effective masses", "method": {"name": "r²SCAN+U without spin–orbit coupling or phonons, as the bare bands' conductivity masses, averaged over each edge's carriers at 300 K", "program": "The DFT code and BoltzTraP2 26.3.1"}, "notes": ["A carrier's mass is the harmonic mean over directions.", "The distance to the next band is the least at one k-point, among the states within 0.1 eV of the edge.", "A density-of-states mass is that of one band with both spins which would hold as many carriers.", "Spin–orbit coupling on its heavy atoms can change the masses markedly.", "The moments are held in their order, which a real crystal may have lost at 300 K. Another order, even of nearly the same energy, can halve or double a heavy mass.", "Values are capped at 50 mₑ. A heavier mass is only rough, and the interpolation's noise can make it far too light.", "These masses can depend strongly on the U, and with the same U two codes differed by a quarter in one of our tests. Real carriers in such a crystal may hop as small polarons, which are left out.", "Coordinates of k are in the reciprocal axes of the conventional cell.", "The remaining notes are on the crystal's structure and ground state.", "In our tests on five chlorides and bromides, the gap in r²SCAN with a U was up to 1.5 eV too narrow. We have tested no fluoride, whose gap may be several eV too narrow.", "With spin–orbit coupling a gap in r²SCAN+U is usually too narrow, so it needn't be nearer the real one than the gap without.", "r²SCAN+U can choose the wrong magnetic order, or give one to a crystal that really has none."], "caution": "Some of these results are doubtful; see the notes after them.", "values": {"electron_mass_mₑ": 7.9, "electron_masses_by_direction_mₑ": {"in the ab plane": 5.8, "along c": 28}, "electron_density_of_states_mass_mₑ": 4.0, "effective_density_of_conduction_states_at_300_K_per_cm3": 2e+20, "conduction_bottom_at": "A", "distance_to_the_next_conduction_band_of_its_spin_eV": 0.44, "distance_to_the_conduction_bottom_of_the_other_spin_eV": 0.38, "hole_mass_mₑ": 8.5, "hole_masses_by_direction_mₑ": {"in the ab plane": 5.7, "along c": "over 50"}, "hole_density_of_states_mass_mₑ": 9.5, "effective_density_of_valence_states_at_300_K_per_cm3": 7.4e+20, "valence_top_at": "near k = (0.67, −0.33, 0.08)", "distance_to_the_next_valence_band_of_its_spin_eV": 0.04, "distance_to_the_valence_top_of_the_other_spin_eV": 0.83}, "structure": {"cell": {"a": 5.802, "c": 5.282}, "sites": [["Rb", "1a", 0, 0, 0], ["Bi", "1b", "1/3", "2/3", 0.4933], ["Co", "1c", "2/3", "1/3", 0.4057], ["F", "3d", 0.0194, 0.4417, 0.2121], ["F", "3d", 0.3442, 0.2803, 0.6018]], "relaxed_in": "r²SCAN+U (U = 2.3 eV on Co)", "starting_structure": "a calculated one from the Alexandria database"}, "ground_state": {"method": "r²SCAN+U", "program": "dft", "energy_above_hull_meV_per_atom": 74, "magnetic_order": "ferromagnetic", "kind_of_order_is_decided_in_this_method": false}, "notes_on_the_results": {"notes": ["Holes, whose edge lies at a point near k = (0.67, −0.33, 0.08): 5.71 mₑ in the ab plane and 610 along c, with a harmonic mean of 8.52. Their density-of-states mass, that of one band with both spins which would hold as many carriers as all their valleys do, is 9.51 mₑ. At the edge's own wavevector, the next band of its spin lies 0.17 eV lower. Among the states within 0.1 eV of the edge, that vertical distance falls to about 0.04 eV. The other spin's edge lies about 0.83 eV lower.", "The remaining notes are on the crystal's structure and ground state.", "The magnetic order is undecided, since the lowest states are too close to rank with confidence.", "The gap depends on the order: in r²SCAN+U and on the same k-points, another state, with opposed spins and no net moment, has a gap that is 0.13 eV wider."], "on_the_method": {"known_error": "We have no test on magnets or on bands as narrow as its electrons' and holes', whose masses depend strongly on the functional and the U, and whose real carriers often hop as small polarons."}}, "run_times": {"this_property": ["r²SCAN+U single point with band energies, 5 runs (9 atoms, 384 k-points, spin-polarised): from 15 s (bands at 1 k-point) to 45 s (bands at 320 k-points) on 16 vCPUs, summing to 2.4 min.", "BoltzTraP2, band interpolation and Boltzmann transport (9 atoms, 4 bands, 238 irreducible k-points): 4 s on 4 vCPUs (Intel Xeon).", "Together these used 39 vCPU-minutes."]}}